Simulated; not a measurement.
{"formula": "Al5As3S3", "space_group": "Pmm2", "property": "point defect", "of": {"defect": "O on As's site", "site": ["As", "1c", 0.5, 0, 0.2621]}, "method": {"name": "r²SCAN supercell at one k-point, searched from several starting structures in PBEsol, corrected for its size, and set against HSE06's band edges", "program": "VASP 6.6.1, with our DFT code for the band edges and the permittivity, and pydefect 0.10.1 for the correction"}, "notes": ["O₂ is taken as no richer than at 1000 K and 1 bar, and all else is at 0 K.", "Only the nearest neighbours are listed, so longer bonds may be left out.", "The remaining notes are on the crystal's structure and ground state.", "The gap in r²SCAN is typically 20 to 30% too narrow, by our tests."], "structure": {"cell": {"a": 3.878, "b": 11.617, "c": 5.583}, "sites": [["Al", "1a", 0, 0, 0], ["Al", "2g", 0, 0.3462, 0.0311], ["Al", "2h", 0.5, 0.1755, 0.5045], ["As", "1c", 0.5, 0, 0.2621], ["As", "2g", 0, 0.178, 0.7641], ["S", "1b", 0, 0.5, 0.8066], ["S", "2h", 0.5, 0.3367, 0.2687]], "relaxed_in": "r²SCAN", "starting_structure": "a calculated one, made by putting other elements into a structure from the Materials Project or the Crystallography Open Database and relaxing it with the learned potential PET-OMat"}, "values": {"host_band_gap_eV": 2.31, "stable_charges": [1, -1], "further_charges_may_be_stable": true, "transition_levels": [{"charges": "+1/-1", "above_valence_band_eV": 1.4, "below_conduction_band_eV": 0.9}], "formation_energy_with_fermi_level_at_valence_band_top_eV": {"+1": 1.12, "0": 2.53, "-1": 3.93}, "formation_energy_with_fermi_level_in_mid_gap_eV": 2.27, "growth_for_these_energies": {"favours_the_defect": "most", "chemical_potentials_from_elements_at_0_K_eV": {"O": -5.51, "As": -1.25}, "in_equilibrium_with": ["the phases into which the crystal would decompose, in its place", "elemental Al", "solid AlAs from the Materials Project", "solid Al₂O₃ from the Materials Project"]}, "capture_of_a_carrier": {"charge_before": -1, "captures": "hole", "zero_phonon_line_eV": 1.4, "relaxation_energy_eV": 0.88, "mean_phonon_energy_meV": 30, "huang_rhys_factor": 29.8, "classical_barrier_to_nonradiative_capture_eV": 0.07, "emission_peak_if_radiative_eV": null, "emission_width_at_300_K_eV": null}}, "ground_state": {"method": "r²SCAN", "program": "our DFT code", "energy_above_hull_meV_per_atom": 25, "magnetic_order": "none"}, "notes_on_the_results": {"notes": ["Charges from +1 to −1 were calculated, in a supercell of 55 atoms whose images lie 9.6 Å apart. There, at one mean-value k-point, away from Γ, VASP relaxed 14 defect structures with PBEsol, and then, with r²SCAN, the best at each charge that the defect held. A relaxation stops, often at its first step in the second functional, once it is predicted to gain under 4 meV more in the first or 8 meV in the second, and that gain is counted. One that runs out of steps may have up to 50 meV left. The size correction (after Kumagai and Oba) uses a static permittivity of 8.0 to 9.6 by axis. Of two sites it is on the one that is lowest at a charge of +1, by 0.20 eV in PBEsol. Its other charges were started only there, and on another site its levels may differ.", "Aligned by the mean electrostatic potential, HSE06's valence-band top lies 0.27 eV below r²SCAN's, and its conduction-band bottom 0.07 eV above r²SCAN's, whose gap is 1.97 eV with the supercell's settings. Unless it is said below, a deep level stays put while those edges move, so its depth changes by that edge's shift.", "The level (+1/−1) takes more than one electron at once, but there the charge 0 lies 0.01 eV higher, so near that a negative U isn't shown.", "At a charge of +1, it has 3 Al at 1.90 Å, where As had 4 Al at 2.44 Å (of which 1 Al is now 3.88 Å away), and lies 0.6 Å off the site, and one Al atom has moved 0.8 Å away from the defect's site. At a charge of −1, it has 3 Al at 1.83 to 1.95 Å, where As had 4 Al at 2.44 Å (of which 1 Al is now 3.15 Å away), and lies 0.9 Å off the site, and one Al atom has moved 0.9 Å towards the defect's site.", "These energies put the crystal 25 meV per atom above its competing phases of other formulas, which is within the functional's error, so it is taken as level with them, which narrows the chemical potentials' range or fixes them.", "At a charge of −1 the defect can capture a hole from the valence-band top, which frees 1.40 eV. The atoms then move, by 6.7 amu^½ Å in mass-weighted distance, and give 0.88 eV to phonons, so the emission peaks at 0.51 eV. Of that relaxation, 0.08 eV is the correction for the cell's size, mostly for the ions' polarisation beyond it. The motion and its forces are only those within the cell. By the forces that set off that motion, the phonons' mean energy is 30 meV, and so the Huang–Rhys factor is 30. That makes the band 0.38 eV wide at half its height in the cold, and 0.53 eV at 300 K. The two states' parabolas cross 0.07 eV up, which is the classical barrier to capture without light. Any error in HSE06's gap passes into these energies. This capture is at the level (0/−1), 1.40 eV above the valence-band top and 0.91 eV below the conduction-band bottom. That isn't among the levels above, since the state at a charge of 0 misses being stable by 0.01 eV where it comes nearest. In that state, with one unpaired electron and 40% of the atoms' spin on one Al, it has 3 Al at 1.88 Å, where As had 4 Al at 2.44 Å (of which 1 Al is now 3.23 Å away), and lies 0.7 Å off the site. Stiff modes rule the phonons' mean energy, so the Huang–Rhys factor is a lower bound. By these energies so much of what the capture frees goes to phonons that it would hardly give light, so its peak and width are only for information. In our tests in GaN, this method's emission peaks were 0.15 to 0.9 eV too low."], "on_the_method": {"known_error": "Twenty donors' levels were 0.15 eV from measured ones on average, but the seven deeper than 0.1 eV were 0.4 off and the worst 1.4; formation energies were 0.5 eV off for Schottky and Frenkel pairs, nearly all in halides, and a like calculation of neutral oxygen vacancies was 0.8 eV off."}}, "run_times": {"this_property": ["Our DFT code, r²SCAN single point (11 atoms, 32 k-points): 7 s on 4 vCPUs (AMD EPYC).", "Our DFT code, HSE06 single point with band energies (11 atoms, 32 k-points, bands at 4 k-points): 83 s on 16 vCPUs (AMD EPYC).", "Our DFT code, r²SCAN single point with band energies (11 atoms, 72 k-points, bands at 4 k-points): 14 s on 4 vCPUs (AMD EPYC).", "Our DFT code, r²SCAN DFPT Γ-point phonons, permittivity and Born charges with their ground state (11 atoms, 64 k-points, further k-points of its own for the field's response): 47 s on 16 vCPUs (AMD EPYC).", "pydefect, finite-size charge corrections, 13 runs: 2 to 4 s each on 4 vCPUs, summing to 39 s.", "Its runs, timed or not, include those on the perfect crystal, and any on an element, but not those behind its hull of competing phases."]}}